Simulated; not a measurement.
{"formula": "RbTlAl2Br8", "space_group": "R-3", "property": "phonon spectrum", "method": {"name": "harmonic phonons by finite displacements in r²SCAN+rVV10", "program": "Our DFT code for the forces and phonopy 4.13 for the interpolation, with our own scripts for the force constants and sums", "known_error": "In our tests of r²SCAN, 11 of 136 crystals with a measured structure had an imaginary mode, and in 7 crystals whose lowest mode was at 20i to 73i cm⁻¹, VASP's lay within 9 cm⁻¹ of it."}, "notes": ["The force constants are from frozen waves at 4 distinct wavevectors, on a superlattice that is at least 14 Å across.", "The LO–TO splitting is from Born charges and ε∞ found by perturbation theory in our DFT code with r²SCAN.", "The optical frequencies at Γ are without the shift of the longitudinal modes.", "The zone's boundary is listed only where a wave doubles the cell.", "The dispersion's lines are in the reciprocal axes of the conventional cell, and run from Γ up to the wave that doubles the primitive cell. A point with * is interpolated, which is least sure for the lowest branches, and can make a real mode imaginary. At ζ = 0 the longitudinal modes have their shift for that direction.", "A negative frequency is an imaginary one.", "Wavevectors q are in the reciprocal axes of the conventional cell.", "The vibrations are calculated without spin–orbit coupling, which can shift them with such heavy atoms.", "The remaining notes are on the crystal's structure and ground state.", "Without spin–orbit coupling, the gap in r²SCAN+rVV10 of a halide of Tl or Pb is typically about 10% too narrow.", "With spin–orbit coupling a gap in r²SCAN+rVV10 is usually too narrow, so it needn't be nearer the real one than the gap without."], "caution": "Some of these results are doubtful; see the notes after them.", "values": {"has_imaginary_modes": true, "most_imaginary_frequency_cm-1": -15, "most_imaginary_at": "q = (0, 1/2, 1)", "highest_frequency_cm-1": 433, "optical_frequencies_at_gamma_cm-1": [9, 9, 22, 37, 37, 39, 39, 49, 49, 50, 50, 59, 61, 67, 70, 79, 79, 86, 86, 113, 116, 117, 117, 119, 119, 211, 212, 388, 388, 393, 393, 408, 417], "highest_longitudinal_frequency_at_gamma_cm-1": 433, "frequencies_at_zone_boundary_cm-1": {"q = (0, 1/2, 1)": [-15, 15, 20, 24, 27, 32, 35, 41, 45, 47, 47, 48, 53, 55, 59, 64, 65, 71, 81, 83, 86, 89, 110, 112, 115, 115, 119, 119, 210, 210, 392, 395, 397, 400, 416, 416], "q = (1/2, 0, 1/2)": [-9, 20, 23, 25, 25, 30, 34, 40, 42, 43, 45, 52, 52, 56, 61, 64, 66, 70, 81, 85, 85, 90, 110, 112, 114, 115, 119, 120, 210, 210, 394, 394, 403, 404, 407, 416], "q = (0, 0, 3/2)": [17, 19, 19, 20, 20, 27, 27, 35, 35, 36, 47, 48, 48, 52, 52, 62, 72, 76, 82, 82, 84, 84, 115, 118, 118, 119, 119, 120, 211, 212, 388, 388, 394, 394, 417, 432]}, "dispersion_cm-1": {"(ζ, 0, 0)": {"ζ = 0": [0, 0, 0, 9, 18, 22, 37, 38, 39, 39, 49, 50, 50, 59, 60, 61, 67, 70, 79, 80, 86, 86, 113, 116, 117, 119, 119, 121, 211, 212, 388, 393, 393, 408, 414, 417], "ζ = 3/4*": [-3, 15, 18, 21, 28, 30, 34, 36, 39, 43, 48, 49, 51, 52, 56, 64, 67, 69, 81, 84, 85, 87, 111, 115, 116, 117, 119, 120, 210, 211, 391, 394, 396, 398, 415, 422], "ζ = 3/2": [-15, 15, 20, 24, 27, 32, 35, 41, 45, 47, 47, 48, 53, 55, 59, 64, 65, 71, 81, 83, 86, 89, 110, 112, 115, 115, 119, 119, 210, 210, 392, 395, 397, 400, 416, 416]}, "(ζ, ζ, 0)": {"ζ = 0": [0, 0, 0, 9, 18, 22, 37, 38, 39, 39, 49, 50, 50, 59, 60, 61, 67, 70, 79, 80, 86, 86, 113, 116, 117, 119, 119, 121, 211, 212, 388, 393, 393, 408, 414, 417], "ζ = 1/3*": [12, 16, 21, 28, 30, 33, 37, 38, 42, 45, 47, 49, 54, 56, 60, 63, 63, 70, 80, 85, 85, 91, 112, 112, 114, 116, 118, 118, 210, 210, 393, 398, 401, 402, 410, 413], "ζ = 1/2": [-15, 15, 20, 24, 27, 32, 35, 41, 45, 47, 47, 48, 53, 55, 59, 64, 65, 71, 81, 83, 86, 89, 110, 112, 115, 115, 119, 119, 210, 210, 392, 395, 397, 400, 416, 416]}, "(0, 0, ζ)": {"ζ = 0": [0, 0, 0, 9, 9, 26, 37, 37, 39, 39, 49, 49, 50, 50, 59, 61, 68, 79, 79, 79, 86, 86, 113, 117, 117, 119, 119, 120, 212, 212, 388, 388, 393, 393, 417, 433], "ζ = 3/4*": [11, 11, 15, 15, 15, 28, 31, 31, 40, 40, 47, 47, 51, 51, 54, 61, 70, 78, 80, 80, 85, 85, 114, 118, 118, 119, 119, 120, 211, 212, 388, 388, 394, 394, 417, 433], "ζ = 3/2": [17, 19, 19, 20, 20, 27, 27, 35, 35, 36, 47, 48, 48, 52, 52, 62, 72, 76, 82, 82, 84, 84, 115, 118, 118, 119, 119, 120, 211, 212, 388, 388, 394, 394, 417, 432]}}, "density_of_states": {"bin_width_cm-1": 25, "percent_of_modes": [10, 22, 17, 11, 17, 0, 0, 0, 6, 0, 0, 0, 0, 0, 0, 9, 8, 0], "percent_imaginary": 1.4}, "mean_frequency_cm-1": null, "zero_point_energy_meV_per_atom": null, "vibrational_entropy_J_per_K_mol_atoms": null, "isochoric_heat_capacity_J_per_K_mol_atoms": null}, "structure": {"cell": {"a": 7.024, "c": 28.645}, "sites": [["Rb", "3a", 0, 0, 0], ["Tl", "3b", 0, 0, 0.5], ["Al", "6c", 0, 0, 0.2581], ["Br", "6c", 0, 0, 0.3384], ["Br", "18f", -0.0038, 0.394, 0.4357]], "relaxed_in": "r²SCAN+rVV10", "starting_structure": "a calculated one from the Alexandria database"}, "ground_state": {"method": "r²SCAN+rVV10", "program": "our DFT code", "energy_above_hull_meV_per_atom": 8, "magnetic_order": "none"}, "notes_on_the_results": {"notes": ["There are imaginary modes at 2 of the 4 wavevectors that were calculated. The lowest calculated mode is 15i cm⁻¹ at q = (0, 1/2, 1). It has 52% of its kinetic energy on Br, 34% on Tl and 12% on Rb, and moves the atoms mostly perpendicular to c. So the crystal would probably distort at 0 K, unless zero-point motion prevents it. Heat can make such a structure stable, which harmonic phonons can't show.", "The sums over the modes don't count as values, since they need every mode to be real. With every imaginary mode, which is 1.4% of all, taken as a real one of the same size, the sums over the zone give a mean frequency of 128 cm⁻¹, a zero-point energy of 23.8 meV per atom, and at 298 K an entropy of 49.8 and a heat capacity of 23.5 J/(K·mol of atoms). The lowest gap in the spectrum runs from 91 to 110 cm⁻¹."]}, "run_times": {"this_property": ["Our DFT code, r²SCAN+rVV10 single point, 15 runs (12 atoms, 32 k-points): 14 to 31 s each on 4 vCPUs (Intel Xeon), summing to 6.0 min.", "Our DFT code, r²SCAN+rVV10 single point, 45 runs (24 atoms, 16 k-points): 7 to 30 s each on 16 vCPUs, summing to 10 min.", "Our DFT code, r²SCAN DFPT permittivity and Born charges with their ground state (12 atoms, 25 k-points, further k-points of its own for the field's response): 17 s on 16 vCPUs (Intel Xeon).", "phonopy, phonon spectrum and thermal properties from given force constants (12 atoms): 5 s on 4 vCPUs (AMD EPYC).", "phonopy, phonon density of states from given force constants (12 atoms): 3 s on 4 vCPUs (AMD EPYC).", "phonopy, phonon dispersion from given force constants (12 atoms): 2 s on 4 vCPUs (AMD EPYC).", "Together these used 3.3 vCPU-hours."]}}